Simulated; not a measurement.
{"formula": "CrV3Se6", "space_group": "P-1", "property": "phonon spectrum", "method": {"name": "harmonic phonons by finite displacements in r²SCAN", "program": "The DFT code for the forces and phonopy 4.13 for the interpolation, with our own scripts for the force constants and sums", "known_error": "In our tests on crystals that r²SCAN makes magnetic metals, the highest optical frequency at Γ, without any longitudinal shift, was typically 4% from the measured one and at worst 19% (12 crystals), but it gave a stable ferromagnet (hcp Co) a large imaginary mode in two programs."}, "notes": ["The force constants are from frozen waves at 8 distinct wavevectors, on a superlattice that is at least 12 Å across.", "The electrons are smeared by 0.15 eV, which weakens any anomaly that comes from the Fermi surface.", "The sums over the modes are given whether or not the crystal survives to each temperature, and leave out anharmonicity, thermal expansion, the electrons' part and the spins' part.", "The k-points can move a metal's low modes far: in our tests a denser mesh raised one by half in one metal, and made a large imaginary one real in another.", "An instability that the Fermi surface causes between the calculated wavevectors could be missed, as could a weak one to a uniform strain.", "The Debye temperature is that of a Debye spectrum with the same mean frequency, and can lie far from the usual one, which rests on the sound waves.", "The dispersion's lines are in the reciprocal axes of the conventional cell, and run from Γ up to the wave that doubles the primitive cell. A point with * is interpolated, which is least sure for the lowest branches, and can make a real mode imaginary.", "Wavevectors q are in the reciprocal axes of the conventional cell.", "The remaining notes are on the crystal's structure and ground state.", "Without a U, r²SCAN can turn an insulating sulfide or selenide with moments into a metal, as r²SCAN did GaV₄S₈ in our tests, though most such metals had no gap in HSE06 either.", "r²SCAN can give a metal moments that are too large, or that the real one lacks, and can choose the wrong order."], "caution": "Some of these results are doubtful; see the notes after them.", "structure": {"cell": {"a": 6.299, "b": 6.202, "c": 6.96, "alpha": 89.56, "beta": 117.48, "gamma": 118.35}, "sites": [["Cr", "1a", 0, 0, 0], ["V", "1g", 0, 0.5, 0.5], ["V", "2i", 0.3534, 0.1993, 0.5287], ["Se", "2i", 0.1517, 0.9082, 0.7419], ["Se", "2i", 0.1756, 0.7656, 0.2663], ["Se", "2i", 0.5056, 0.5973, 0.7576]], "relaxed_in": "r²SCAN", "starting_structure": "a calculated one from the Alexandria database"}, "values": {"has_imaginary_modes": false, "highest_frequency_cm-1": 281, "optical_frequencies_at_gamma_cm-1": [89, 96, 102, 107, 115, 122, 134, 136, 141, 148, 151, 162, 171, 174, 180, 192, 193, 196, 207, 217, 222, 229, 235, 241, 245, 252, 277], "frequencies_at_zone_boundary_cm-1": {"q = (0, 0, 1/2)": [51, 55, 76, 79, 97, 103, 108, 111, 117, 118, 121, 149, 153, 156, 158, 167, 169, 179, 191, 197, 205, 211, 215, 225, 229, 235, 247, 249, 250, 279], "q = (0, 1/2, 0)": [55, 72, 79, 81, 85, 90, 105, 111, 113, 125, 133, 139, 148, 152, 152, 161, 166, 178, 188, 200, 205, 211, 218, 228, 234, 236, 241, 247, 259, 280], "q = (1/2, 1/2, 0)": [59, 77, 80, 82, 89, 91, 99, 113, 115, 127, 132, 137, 138, 142, 147, 158, 179, 185, 194, 201, 205, 207, 213, 220, 235, 235, 245, 246, 264, 278], "q = (1/2, 0, 0)": [60, 68, 72, 77, 91, 94, 100, 102, 108, 117, 129, 140, 149, 157, 158, 169, 175, 180, 196, 197, 207, 208, 217, 226, 234, 243, 245, 252, 258, 265], "q = (1/2, 0, 1/2)": [62, 65, 72, 77, 86, 96, 102, 109, 118, 122, 132, 140, 149, 151, 155, 159, 160, 176, 189, 196, 211, 216, 223, 224, 227, 240, 247, 249, 258, 261], "q = (0, 1/2, 1/2)": [64, 67, 78, 84, 89, 90, 95, 101, 117, 124, 126, 133, 137, 149, 157, 172, 185, 187, 190, 203, 206, 207, 213, 224, 231, 235, 245, 245, 247, 279], "q = (1/2, 1/2, 1/2)": [64, 74, 77, 83, 85, 93, 97, 100, 116, 121, 127, 134, 141, 162, 163, 175, 182, 183, 190, 197, 198, 208, 209, 223, 228, 235, 240, 252, 267, 276]}, "dispersion_cm-1": {"(ζ, 0, 0)": {"ζ = 0": [0, 0, 0, 89, 96, 102, 107, 115, 122, 134, 136, 141, 148, 151, 162, 171, 174, 180, 192, 193, 197, 207, 217, 222, 229, 235, 241, 245, 252, 277], "ζ = 1/4*": [37, 44, 70, 80, 91, 97, 105, 109, 113, 124, 130, 134, 146, 152, 162, 169, 171, 188, 192, 199, 203, 206, 219, 225, 231, 237, 243, 249, 255, 271], "ζ = 1/2": [60, 68, 72, 77, 91, 94, 100, 102, 108, 117, 129, 140, 149, 157, 158, 169, 175, 180, 196, 197, 207, 208, 217, 226, 234, 243, 245, 252, 258, 265]}, "(0, ζ, 0)": {"ζ = 0": [0, 0, 0, 89, 96, 102, 107, 115, 122, 134, 136, 141, 148, 151, 162, 171, 174, 180, 192, 193, 197, 207, 217, 222, 229, 235, 241, 245, 252, 277], "ζ = 1/4*": [35, 45, 66, 84, 90, 91, 108, 111, 123, 126, 130, 141, 147, 150, 159, 166, 173, 177, 189, 200, 201, 211, 217, 223, 232, 238, 243, 247, 255, 276], "ζ = 1/2": [55, 72, 79, 81, 85, 90, 105, 111, 113, 125, 133, 139, 148, 152, 152, 161, 166, 178, 188, 200, 205, 211, 218, 228, 234, 236, 241, 247, 259, 280]}, "(0, 0, ζ)": {"ζ = 0": [0, 0, 0, 89, 96, 102, 107, 115, 122, 134, 136, 141, 148, 151, 162, 171, 174, 180, 192, 193, 197, 207, 217, 222, 229, 235, 241, 245, 252, 277], "ζ = 1/4*": [33, 37, 53, 88, 94, 97, 107, 116, 120, 125, 129, 145, 151, 153, 164, 166, 170, 188, 190, 196, 201, 202, 219, 221, 231, 236, 242, 246, 251, 278], "ζ = 1/2": [51, 55, 76, 79, 97, 103, 108, 111, 117, 118, 121, 149, 153, 156, 158, 167, 169, 179, 191, 197, 205, 211, 215, 225, 229, 235, 247, 249, 250, 279]}}, "density_of_states": {"bin_width_cm-1": 20, "percent_of_modes": [0, 1, 3, 7, 11, 10, 9, 9, 8, 9, 11, 10, 9, 5, 0]}, "mean_frequency_cm-1": 163, "mean_frequency_by_element_cm-1": {"Cr": 187, "V": 181, "Se": 149}, "debye_temperature_of_the_mean_frequency_K": 312, "widest_gap_cm-1": 0, "zero_point_energy_meV_per_atom": 30.3, "vibrational_free_energy_meV_per_atom": {"50 K": 30, "100 K": 26, "200 K": 7, "298 K": -23, "600 K": -159, "1000 K": -398}, "vibrational_entropy_J_per_K_mol_atoms": {"50 K": 3.3, "100 K": 11.4, "200 K": 24.8, "298 K": 34.0, "600 K": 50.9, "1000 K": 63.5}, "isochoric_heat_capacity_J_per_K_mol_atoms": {"50 K": 7.2, "100 K": 16.0, "200 K": 22.0, "298 K": 23.5, "600 K": 24.6, "1000 K": 24.8}, "isochoric_specific_heat_at_298_K_J_per_g_K": 0.347, "mean_on_site_force_constant_N_per_m": {"Cr": 117, "V": 113, "Se": 119}, "rms_displacement_along_one_axis_at_298_K_Å": {"Cr": 0.087, "V": 0.097, "Se": 0.089}, "rms_displacement_along_one_axis_at_0_K_Å": {"Cr": 0.045, "V": 0.048, "Se": 0.042}, "rms_displacement_by_axis_at_298_K_Å": {"Cr": {"a": 0.088, "b": 0.087, "c": 0.086}, "V": {"a": 0.098, "b": 0.104, "c": 0.095}, "Se": {"a": 0.084, "b": 0.087, "c": 0.093}}}, "ground_state": {"method": "r²SCAN", "program": "dft", "energy_above_hull_meV_per_atom": 53, "magnetic_order": "ferromagnetic"}, "notes_on_the_results": {"notes": ["The zone's boundary is listed only where a wave doubles the cell. The softest mode there has 77% of its kinetic energy on Se and 23% on V, and moves the atoms mostly along b.", "The spectrum has no gap wider than 6 cm⁻¹.", "It's calculated as a metal, without LO–TO splitting, so if the real crystal has a gap, the top of each band of modes may be too low.", "The forces are those of its calculated ferromagnetic order at 0 K."]}, "run_times": {"this_property": ["r²SCAN single point, 151 runs (spin-polarised): from 59 s (10 atoms, 384 k-points) to 3.8 min (20 atoms, 192 k-points) on 16 vCPUs (AMD EPYC), summing to 5.9 h.", "phonopy, phonon spectrum and thermal properties from given force constants (10 atoms): 2 s on 4 vCPUs (Intel Xeon).", "phonopy, phonon density of states from given force constants (10 atoms): 1 s on 4 vCPUs (Intel Xeon).", "phonopy, phonon dispersion from given force constants (10 atoms): 1 s on 4 vCPUs (Intel Xeon).", "Together these used 95 vCPU-hours."]}}